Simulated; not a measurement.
{"formula": "Li2VCl4", "space_group": "Cmmm", "property": "relaxed structure and formation energy", "method": {"name": "r²SCAN+U (U = 1 eV on V)", "program": "dft", "known_error": "On oxides and halides with a U in our tests, it missed measured formation enthalpies by 0.03 eV per atom and volumes by 1% on average. Its competing phases and elements may have used any of our builds. Put on one zero, their energies agreed within 0.13 meV per atom in nine of ten, but about one magnetic run in fifty ended in another state."}, "notes": ["A learned potential took the relaxation's first steps, and DFT finished it. No distortion of lower symmetry was looked for, except any that an order of spins or orbitals brings, so the crystal may be unstable against one.", "The hull is built from a list of measured and predicted phases of these elements, in the same method. Most of those were relaxed by a learned potential and then loosely by DFT, which in a few left the potential's cell as it was.", "The energies of the metals with a U, and of O₂, F₂ and Cl₂, each have a shift that is fitted to measured formation enthalpies.", "A label such as Cl1 counts that element's sites, in the structure's order.", "The formation energy is relative to bcc Li, V's fitted energy and Cl₂'s fitted energy.", "Its gap is called direct or indirect in the zone of the magnetic cell, which is twice as large as the crystal's primitive cell and folds its bands.", "In our tests on five chlorides and bromides, the gap in r²SCAN with a U was up to 1.5 eV too narrow.", "r²SCAN+U can choose the wrong magnetic order, or give one to a crystal that really has none."], "values": {"formation_energy_eV_per_atom": -1.872, "energy_above_hull_meV_per_atom": 0, "band_gap_eV": 3.39, "gap_is_direct": true, "least_direct_gap_eV": 3.39, "density_g_per_cm3": 2.52, "volume_Å3_per_atom": 19.41, "magnetic_order": "antiferromagnetic", "kind_of_order_is_decided_in_this_method": true, "net_moment_μB_per_formula_unit": 0.0, "dimensions_of_bonding": 3, "is_polar": false, "nearest_neighbours_Å": {"V–Cl": 2.49, "Li–Cl": 2.56}, "neighbours": {"Li": "6 Cl (4 at 2.56 and 2 at 2.59 Å) [LiCl₆ octahedron, angles 86 to 94°]", "V": "6 Cl (2 at 2.49 and 4 at 2.50 Å) [VCl₆ octahedron]", "Cl1": "2 V at 2.50 Å and 2 Li at 2.59 Å", "Cl2": "1 V at 2.49 Å and 4 Li at 2.56 Å"}, "shortest_distances_of_other_pairs_Å": {"Li–Li": 3.61, "V–V": 3.61, "Li–V": 3.64}, "lowest_mixture_of_other_formulas": [{"formula": "Li6VCl8", "space_group": "Fm-3m", "share_of_atoms": 0.714, "formation_energy_eV_per_atom": -1.971, "structure_is_from": "the Materials Project"}, {"formula": "VCl2", "space_group": "P-3m1", "share_of_atoms": 0.286, "formation_energy_eV_per_atom": -1.615, "structure_is_from": "the Materials Project"}], "energy_above_that_mixture_meV_per_atom": -2}, "structure": {"cell": {"a": 7.277, "b": 10.356, "c": 3.606}, "sites": [["Li", "4e", 0.25, 0.25, 0], ["V", "2c", 0.5, 0, 0.5], ["Cl", "4g", 0.2621, 0, 0], ["Cl", "4j", 0, 0.2593, 0.5]], "relaxed_in": "r²SCAN+U (U = 1 eV on V)", "before_relaxation": {"source": "a calculated one from the Alexandria database", "space_group": "Cmmm", "cell": {"a": 7.325, "b": 10.394, "c": 3.641}, "sites": [["Li", "4e", 0.25, 0.25, 0], ["V", "2c", 0.5, 0, 0.5], ["Cl", "4g", 0.2683, 0, 0], ["Cl", "4j", 0, 0.2607, 0.5]]}}, "notes_on_the_results": {"notes": ["Through its 6 Cl, Li shares edges with 4 Li and 4 V, and corners with 6 Li (Li–Cl–Li 176°). Through its 6 Cl, V shares edges with 8 Li and 2 V.", "Another structure of this formula, one from the Materials Project in space group Imma, lies 3 meV per atom above the crystal, which counts as a tie, and its volume is about 4% larger.", "Occupations of the d shells' natural orbitals, out of 1 for each spin, with U = 1 eV on V: V, majority 0.99 × 3, 0.16 × 2 and minority 0.13 × 2, 0.03 × 3."]}, "run_times": {"relaxation_and_ground_state": ["The learned potential PET-OMat, first guess at the structure, which DFT may not use (7 atoms): 10 s on 4 vCPUs (AMD EPYC).", "r²SCAN+U single point, 14 runs: from 5 s (7 atoms, 80 k-points, light settings) to 27 s (7 atoms, 250 k-points, spin-polarised) on 4 vCPUs (Intel Xeon), summing to 3.4 min.", "r²SCAN+U single point, 4 runs (spin-polarised): from 9 s (28 atoms, 20 k-points, light settings) to 12 s (14 atoms, 144 k-points) on 16 vCPUs (Intel Xeon), summing to 43 s.", "r²SCAN+U relaxation (7 atoms, 80 k-points, spin-polarised, 5 steps): 25 s on 4 vCPUs (Intel Xeon).", "r²SCAN+U relaxation (14 atoms, 48 k-points, spin-polarised, 4 steps): 8 s on 16 vCPUs (Intel Xeon).", "r²SCAN+U single point with band energies, 2 runs (14 atoms, 144 k-points, spin-polarised): 17 s (bands at 23 k-points) and 21 s (bands at 55 k-points) on 16 vCPUs (Intel Xeon).", "Together these used 39 vCPU-minutes."]}}